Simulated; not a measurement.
{"material": "amorphous Ta₅₄Al₂₉Ti₁₇ oxide", "nominal_atomic_percent": {"Al": 9.28, "O": 68.0, "Ta": 17.28, "Ti": 5.44}, "how_its_cells_were_made": "The learned potential PET-MAD-S 1.6 cooled 6 melts of about 99 atoms (starting temperature 4000 to 4500 K) at 88 to 99 K/ps, with its pressure corrected to DFT's, to 45% of their starting temperature, and then to 300 K in a few ps. VASP, in r²SCAN+rVV10 without spin, then relaxed each glass's atoms and volume at 0 K. Springs kept the hot anions from pairing. So fast a quench leaves more disorder than a real glass has, and the composition may really crystallise or unmix.", "cell": "Number 2 of 6. One cell's values scatter about the glass's.", "atoms_in_the_cell": {"Al": 9, "O": 68, "Ta": 17, "Ti": 6}, "structure": {"method": "A learned potential's quench, last relaxed in r²SCAN+rVV10 by our DFT code.", "cubic_cell_side_angstrom": 11.016, "positions_angstrom": {"Al": [[1.02, 10.45, 7.14], [7.57, 4.95, 9.02], [10.6, 0.83, 1.05], [10.31, 0.62, 9.54], [1.74, 7.18, 7.47], [5.49, 9.21, 4.4], [8.15, 4.51, 5.78], [10.39, 8.61, 8.03], [0.96, 5.96, 4.27]], "O": [[1.84, 6.43, 5.8], [3.66, 4.39, 10.55], [5.03, 10.42, 7.61], [9.63, 1.87, 10.84], [8.47, 4.1, 3.96], [2.17, 1.79, 4.61], [6.75, 3.41, 5.94], [4.39, 7.51, 9.93], [3.84, 0.55, 1.18], [6.32, 9.76, 2.98], [4.87, 4.2, 2.12], [8.92, 10.11, 4.29], [1.32, 3.16, 6.67], [10.37, 1.96, 4.33], [10.28, 6.25, 4.05], [3.89, 6.62, 1.26], [0.12, 7.03, 8.56], [8.31, 0.45, 9.26], [3.36, 9.86, 9.56], [0.24, 9.24, 3.14], [2.58, 2.83, 1.94], [7.58, 1.47, 4.04], [1.67, 6.93, 2.95], [9.05, 5.22, 1.58], [7.36, 0.22, 0.67], [7.84, 6.15, 5.09], [10.78, 4.8, 10.53], [4.42, 7.8, 4.14], [0.96, 8.72, 6.97], [5.21, 1.8, 3.29], [7.12, 0.73, 6.55], [6.59, 6.22, 2.78], [0.06, 0.19, 5.83], [8.13, 3.59, 10.02], [5.9, 4.32, 8.71], [10.91, 10.28, 8.5], [6.6, 8.56, 5.55], [0.74, 0.71, 2.47], [7.92, 2.74, 1.43], [8.53, 6.09, 9.95], [9.34, 0.48, 2.39], [8.55, 8.04, 3.03], [9.57, 3.65, 6.34], [9.33, 8.43, 9.51], [7.89, 5.45, 7.37], [7.72, 8.73, 0.9], [4.57, 2.47, 5.79], [2.0, 9.46, 0.97], [5.63, 2.52, 0.24], [10.31, 7.63, 0.92], [6.25, 7.56, 8.01], [9.07, 8.3, 6.91], [5.06, 5.73, 6.36], [5.02, 10.8, 4.99], [10.47, 1.73, 8.14], [3.33, 1.62, 9.93], [6.1, 1.69, 9.1], [3.58, 7.94, 7.16], [10.52, 2.89, 1.91], [0.91, 0.75, 10.69], [6.54, 9.64, 9.39], [3.68, 5.38, 4.22], [9.89, 10.46, 0.04], [1.06, 4.25, 3.92], [2.5, 6.11, 8.67], [2.36, 0.56, 7.17], [3.77, 3.26, 7.81], [1.45, 6.91, 0.05]], "Ta": [[10.54, 10.81, 3.95], [8.21, 9.66, 10.46], [3.12, 6.24, 10.42], [4.47, 2.98, 9.57], [8.79, 2.49, 3.08], [10.28, 6.66, 10.27], [4.78, 8.72, 8.48], [4.76, 5.95, 2.72], [2.65, 10.95, 10.88], [7.53, 7.37, 6.61], [1.21, 2.58, 3.18], [10.73, 2.27, 6.43], [0.96, 8.11, 1.74], [8.6, 6.23, 3.21], [5.98, 1.34, 5.1], [7.5, 1.78, 10.67], [4.44, 2.34, 1.79]], "Ti": [[2.79, 2.07, 6.37], [3.75, 6.7, 5.47], [6.57, 0.17, 8.16], [9.53, 3.88, 0.44], [5.33, 4.06, 6.89], [7.98, 9.75, 2.53]]}}, "density": {"method": "The volume that VASP's r²SCAN+rVV10 gave after the learned potential's quench.", "known_error": "It was 4% from the measured density (root mean square) in 45 oxide glasses and dense films.", "g_per_cm3": 5.83}, "thermal_conductivity": {"method": "Calculated by the harmonic theory of Allen and Feldman, in r²SCAN+rVV10 without spin, by our plane-wave PAW DFT code. That relaxed the cell's atoms again at its volume, to 0.003 eV/Å, and found its force constants by perturbation theory, at 500 eV and Γ. They were interpolated to 4×4×4 wavevectors, with the long-ranged forces of the Born charges. A mode's diffusivity sums its couplings to the others by the heat flux, and we gave that sum's delta function a Gaussian's standard deviation of 1.2 meV, which is four spacings of the lower half of the modes. The modes have Bose–Einstein statistics, and the structure is frozen at every temperature. Anharmonicity, the long free paths of sound waves, any electrons' heat and a film's interfaces are left out.", "known_error": "It usually reads low, and it failed its check on films. For about 55 bulk oxide glasses at room temperature, it gave a median 0.8 of the measured value, and 0.65 to 1.1 for eight in ten. About a quarter of those were measured as diffusivities, which we multiplied by our own heat capacities. For 19 oxide and nitride films the median was 0.8 too, but that range was 0.5 to 1.6, and it predicted the changes between one laboratory's films no better than assuming none. In–Zn and In–Ga–Zn oxides read 0.45 to 0.75, and no oxide of Hf or Zr could be checked. Other temperatures are nearly unchecked, and the cold values can be much lower still, as Si₃N₄'s was at 100 K.", "at_300_k_w_per_m_k": 0.735, "along_x_y_and_z_at_300_k_w_per_m_k": [0.738, 0.728, 0.738], "by_temperature_w_per_m_k": {"100 K": 0.358, "150 K": 0.497, "200 K": 0.6, "250 K": 0.677, "300 K": 0.735, "400 K": 0.812, "500 K": 0.857, "600 K": 0.886}}, "dielectric_response": {"method": "Perturbation theory in r²SCAN+rVV10 by our DFT code, on a shifted 2×2×2 mesh, with the ions' part from the harmonic modes at Γ. One soft mode can dominate that part in a cell.", "known_error": "These weren't themselves checked against measurements. In 356 oxide cells both constants were a median 2% above those of a method in VASP, whose static constant erred by about 25% against measured oxides. That one was 1.6 to 1.8 times too high for five of nine films with much La or Zr, and only 0.4 to 0.6 of the four highest measured constants, those of Nb₂O₅, SrTa₂O₆, LaLuO₃ and a bismuth borate.", "electronic_dielectric_constant": 3.87, "static_dielectric_constant": 14.2, "mean_born_charges_e": {"Al": 3.26, "O": -2.28, "Ta": 5.8, "Ti": 4.48}}, "run_times": ["r²SCAN+rVV10 relaxation, perturbation theory with a field and Allen–Feldman sums in our DFT code (100 atoms): 511 s on 16 vCPUs (AMD EPYC)."]}